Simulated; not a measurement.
{"formula": "PdAu5Bi4", "space_group": "I4", "property": "optical response and colour of a metal", "method": {"name": "r²SCAN", "program": "dft", "known_error": "In our tests on 21 metals, its reflectance near 633 nm missed the measured one by 4 percentage points in the median, but by 19 to 28 in copper, TiN and AuAl₂, and in an earlier test by 38 in VN."}, "notes": ["The spectrum is that of independent particles, without local fields or spin–orbit coupling. The free electrons' damping isn't calculated, but taken as 0.1 eV. The transitions between bands are smeared by 0.1 eV, and their lifetimes, which would smooth peaks and dips, are left out.", "A reflectance is a flat surface's at normal incidence, and the colour is that of its mirror reflection in daylight. They and ε are means over polarisations. The film is free-standing and has that mean ε, and the sunlight is AM1.5G. The sphere is far smaller than the wavelength, and a value for a range is a mean over photon energy.", "r²SCAN puts the filled d bands of Au too high, so any transitions from them begin too low, in a true metal by some tenths of an eV.", "The lowest plasmon is taken as the first energy at which ε₁ rises through zero with an ε₂ under 2, or under 5 if that zero is sharp. The strongest peak of energy loss can lie far higher. Over 8 eV ε₁ often grazes zero, so the plasmon can be many eV wide, and another zero could have counted. Its energy hasn't been tested against measurement."], "structure": {"cell": {"a": 8.721, "c": 6.026}, "sites": [["Pd", "2a", 0, 0, 0], ["Au", "2a", 0, 0, 0.4736], ["Au", "8c", 0.0778, 0.7472, 0.7314], ["Bi", "8c", 0.0583, 0.7079, 0.2215]], "relaxed_in": "r²SCAN", "starting_structure": "a calculated one from the Alexandria database"}, "values": {"unscreened_plasma_energy_of_free_electrons_eV": 5.16, "least_unscreened_plasma_energy_over_polarisations_eV": 4.64, "polarisation_of_plasmon_and_onset": "along c", "lowest_plasmon_eV": 10.21, "interband_onset_eV": null, "reflectance_percent": {"450 nm": 63, "550 nm": 71, "633 nm": 72, "650 nm": 72}, "permittivity_at_633_nm": {"ε1": -17, "ε2": 23}, "interband_ε2": {"0.5 eV": 144, "0.75 eV": 90, "1 eV": 63, "1.25 eV": 43, "1.5 eV": 30, "2 eV": 22, "3 eV": 12, "5 eV": 5.4}, "plasmonic_quality_−ε1/ε2_at_633_nm": 0.72, "colour_CIELAB": {"L*": 87, "a*": 0, "b*": 6, "C*": 6}, "sunlight_absorbed_by_an_opaque_piece_percent": 26, "daylight_through_a_10_nm_film_percent": 21, "width_of_hyperbolic_range_eV": 0.0, "absorption_of_a_small_sphere_in_water_um2_per_um3": {"400 to 700 nm": 14, "700 to 1350 nm": 2.8}, "mean_interband_ε2_from_800_to_2500_nm": 68}, "ground_state": {"method": "r²SCAN", "program": "dft", "energy_above_hull_meV_per_atom": 47, "magnetic_order": "none"}, "notes_on_the_results": {"notes": ["The free electrons' plasma energy is 5.16 eV (4.6 across c and 6.1 along c). The plasmon is given for light polarised along c, where the crystal conducts best. With the transitions between bands, the lowest plasmon lies at 10.21 eV, where that polarisation's ε₁ rises through zero and ε₂, with the free electrons' part, is 1.7.", "For light polarised along c, the ε₂ of the transitions between bands is already over 1 at 0.3 eV, the lowest energy that is looked at, so no onset is given. A clear window, in which it stays under 1 just above the plasmon, is looked for only where the plasmon lies under 5 eV.", "The absorption of a small sphere of it in water has no strong, clear peak between 0.5 and 5 eV, but rises to 98 μm² per μm³ by 5 eV. The sphere's plasmon needs ε₁ near −3.5 and a small ε₂."]}, "run_times": {"this_property": ["r²SCAN single point with independent-particle optics (10 atoms, 256 k-points, 128-point k-mesh for the optics, 160 bands, k·p interpolation between the k-points): 2.2 min on 4 vCPUs (Intel Xeon)."]}}